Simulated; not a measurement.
{"formula": "SrMoN3", "space_group": "P1", "property": "point defect", "of": {"defect": "interstitial H"}, "method": {"name": "DD-RSH-CAM supercell at one k-point, with the atoms held where r²SCAN left them after a search in PBEsol, and corrected for its size", "program": "VASP 6.6.1, with our DFT code for the band gap and the permittivities, and pydefect 0.10.1 for the correction", "known_error": "Hydrogen's levels were 0.13 eV from measured ones on average in eight semiconductors."}, "notes": ["Charges from +1 to −1 were calculated, in a supercell of 60 atoms whose images lie 9.7 Å apart. There, at one mean-value k-point, away from Γ, VASP relaxed eleven defect structures with PBEsol, and then, with r²SCAN, the best at each charge that the defect held. A relaxation stops, often at its first step in the second functional, once it is predicted to gain under 4 meV more in the first or 8 meV in the second, and that gain is counted. One that runs out of steps may have up to 50 meV left. The size correction (after Kumagai and Oba) uses a static permittivity of 13 to 22 by axis.", "VASP then ran DD-RSH-CAM on four of the defect's structures and on the perfect cell, with the atoms held. Those are the states that were stable in r²SCAN or might become so, and the hybrid hasn't tested any other charge. The valence-band top is the perfect cell's highest level, moved by r²SCAN's step from its k-point to the true top, and the gap of 1.6 eV is DD-RSH-CAM's by our DFT code. DD-RSH-CAM's share of exact exchange falls from 100% at short range to 12% at long range, which is the inverse of the crystal's electronic permittivity, and is half way between at 0.4 Å. Where a band edge is made of d levels whose shell isn't full, DD-RSH-CAM's gap can be far too wide: by 1 to 3 eV in the monoxides from MnO to NiO (Liu et al., 2020, J. Phys.: Condens. Matter 32, 015502). In our tests it is 0.7 eV too wide in TiO₂, whose shell is empty, and in LiCoO₂, whose cobalt has no moment, it is 6.5 eV where HSE06 gives 4.2.", "Only its likeliest places were calculated, so a lower one may have been missed. Only the nearest neighbours are listed, so longer bonds may be left out."], "caution": "Some of these results are doubtful; see the notes after them.", "values": {"host_band_gap_eV": 1.55, "stable_charges": [1, 0], "further_charges_may_be_stable": true, "transition_levels": [{"charges": "+1/0", "above_valence_band_eV": null, "below_conduction_band_eV": null}]}, "structure": {"cell": {"a": 3.665, "b": 6.319, "c": 6.616, "alpha": 109.94, "beta": 96.42, "gamma": 90.7}, "sites": [["Sr", "1a", 0, 0, 0], ["Sr", "1a", 0.0637, 0.5366, 0.4672], ["Mo", "1a", 0.4763, 0.5125, 0.984], ["Mo", "1a", 0.5392, 0.037, 0.4802], ["N", "1a", 0.0642, 0.1056, 0.4229], ["N", "1a", 0.5127, 0.337, 0.1422], ["N", "1a", 0.5221, 0.8096, 0.1673], ["N", "1a", 0.5531, 0.8701, 0.6455], ["N", "1a", 0.6517, 0.3822, 0.6819], ["N", "1a", 0.9462, 0.4907, 0.8427]], "relaxed_in": "r²SCAN", "starting_structure": "a calculated one from the Alexandria database"}, "ground_state": {"method": "r²SCAN", "program": "our DFT code", "energy_above_hull_meV_per_atom": 54, "magnetic_order": "none"}, "notes_on_the_results": {"notes": ["A carrier that is widely spread in r²SCAN isn't shown to be localised in the hybrid. In so small a cell its exchange with itself and the size correction then make its level too deep, so that isn't settled.", "A charge of −1 isn't counted, since its last carriers may belong to the host, and stay near the defect only in so small a cell. But it may be a real state of the defect.", "As the Fermi level rises through the gap, the defect's charge seems to go from +1 to 0, then −1. (+1/0) isn't settled, and came out 1.34 eV above the valence-band top and 0.21 eV below the conduction-band bottom. (0/−1) isn't settled, and came out 1.41 eV above the valence-band top and 0.14 eV below the conduction-band bottom.", "Counting from the valence-band top, the study from r²SCAN's energies, in HSE06's gap of 1.4 eV, has (+1/0) shallow, about 0.046 eV from the conduction-band bottom by a hydrogen-like model.", "At a charge of +1, it has 1 N at 1.03 Å. At a charge of 0, with one unpaired electron and 49% of the atoms' spin on three Mo, it has 1 N at 1.03 Å. At a charge of −1, it has 1 N at 1.04 Å.", "At a charge of −1, DD-RSH-CAM leaves a force of 0.9 eV/Å, net of any in the perfect cell, on an atom, so that state might gain up to some tenths of an eV by relaxing.", "In r²SCAN the lowest state at a charge of −1 came from the proton's own structure, and lies 0.41 eV below the best from the other starting structures. From +1 to that state the H stays bonded to N, and the highest filled orbital then has its largest share, 20%, on one Mo.", "The remaining notes are on the crystal's structure and ground state.", "Learned potentials relaxed some other structures of this formula and put them higher, and DFT didn't calculate them, so one may still be lower.", "At its size, the gap in r²SCAN is typically 20 to 40% too narrow, by our tests, and can be under half the real one."]}, "run_times": {"this_property": ["Our DFT code, r²SCAN DFPT permittivity and Born charges with their ground state (10 atoms, 180 k-points, further k-points of its own for the field's response): 22 s on 16 vCPUs (AMD EPYC).", "Our DFT code, RPA@r²SCAN dielectric matrix at one q-point with its ground state (10 atoms, 4 k-points, 1,283 empty bands, 150 eV screening cutoff): 26 s on 16 vCPUs (AMD EPYC).", "Our DFT code, DD-RSH-CAM single point (10 atoms, 128 k-points): 2.5 min on 16 vCPUs (Intel Xeon).", "Our DFT code, DD-RSH-CAM's screened stand-in single point with band energies (10 atoms, 128 k-points, bands at 4 k-points): 5.0 min on 16 vCPUs (Intel Xeon).", "Our DFT code, r²SCAN single point (10 atoms, 60 k-points): 8 s on 4 vCPUs (AMD EPYC).", "Our DFT code, HSE06 single point with band energies (10 atoms, 128 k-points, bands at 4 k-points): 2.5 min on 16 vCPUs (AMD EPYC).", "Our DFT code, r²SCAN single point with band energies (10 atoms, 128 k-points, bands at 4 k-points): 14 s on 4 vCPUs (AMD EPYC).", "Our DFT code, r²SCAN DFPT Γ-point phonons, permittivity and Born charges with their ground state (10 atoms, 180 k-points, further k-points of its own for the field's response): 71 s on 16 vCPUs (AMD EPYC).", "pydefect, finite-size charge corrections, 15 runs: 1 to 3 s each on 4 vCPUs, summing to 32 s.", "Its runs, timed or not, include those on the perfect crystal, and the semilocal search for the defect's structures."]}}